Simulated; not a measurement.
{"property": "hyperfine couplings of a paramagnetic defect, as ESR and ENDOR would see them", "host": "polar orthorhombic HfO₂", "formula": "HfO2", "defect": "Al on a site of Hf next to N on a site of O", "symbol": "Al_Hf–N_O", "charge": -1, "spin_S": "1/2", "lies_on": "site 1 of O's 2 kinds (3 Hf at a mean 2.10 Å in the crystal)", "method": "Every coupling is calculated by DFT, and not measured, in the plane-wave PAW program VASP 6.6.1 (a patched build), with the tensors as in Szász, Hornos, Marsman and Gali (Phys. Rev. B 88, 075202). Each is under its method's name: the screened hybrid HSE06; DD-PBE0, an unscreened hybrid with a share of 1/ε∞ = 0.212 of exact exchange (with ε∞ from r²SCAN in our DFT code); the meta-GGA r²SCAN; or the GGA PBEsol. With less exact exchange a trapped carrier tends to spread further. The cell has 144 sites, on r²SCAN's lattice from our DFT code, with the Γ point alone, a cutoff of 400 eV and the PAW files Al_GW, Hf_sv, N and O. The starting structure and the spin came from an earlier search over sites, shapes and spins, in r²SCAN and HSE06 in our DFT code. HSE06 relaxed it at that spin, aiming at forces under 0.05 eV/Å. Each method was then made self-consistent at that one structure and spin, from HSE06's orbitals. The contact term includes VASP's perturbative term for the core's polarisation at N and O, which VASP finds with a GGA's potential in every method. It leaves out the frozen core's polarisation at Al and Hf. No quadrupole coupling is given for Hf, as the field gradient there depends too much on the PAW file or on spin–orbit coupling. The calculation is scalar-relativistic, with no spin–orbit coupling, and so has no g shift and no orbital term. It has no vibrations either. Nuclear spins, moments and abundances are from EasySpin's table, after Stone (IAEA INDC(NDS)-0658 and 0650).", "lab_check": "For nuclei other than transition-metal guests' own, the method passed its check against 73 measured couplings of 45 centres: HSE06's median error in a coupling's size was 7%, with 65 within 30%. DD-PBE0's was 7%, r²SCAN's 10% and PBEsol's 19%. HSE06's median error in 16 measured quadrupole couplings' sizes was 8%, and 58 of 71 centres had the point group of their source's model. Signs weren't checked, and many of the measured values were read from abstracts or from others' tables. Another 8 measured centres have no finished calculation.", "known_error": "In tests in HSE06 on a few centres, the largest coupling of the atom with the most spin changed by up to 7% in a cell twice as large (5 centres, in SiC, AlN, Si₃N₄ and HfO₂), by up to 3% with a higher cutoff and finer grids (9 centres), and by under 1% when relaxed further (10). In the first two of those tests, weaker couplings changed by up to 11% and 6%. All of those were at the Γ point. For five more centres in smaller cells of InGaZnO₄, In₂O₃ and ZnO, three of them at a mean-value point, the higher cutoff and finer grids changed none by over 4%. In narrower gaps the spin reaches further, and the errors are larger: for Se⁺ in Si, in PBEsol, 512 sites on a mesh changed the nearest Si's coupling by about 20%, and a weaker one by over a factor of two. Each PAW file was tested on a few small radicals or free ions, against all-electron X2C in PySCF in the same functional, with the coupling's operator by our own code. Each isotope below has VASP's error in a for the worst test with s-like spin, and for the worst with pure p or d spin, whose a comes from polarisation alone, where there was such a test. Those errors are percentages of the all-electron HSE06 value, and a positive one lies on the side away from zero. With p or d spin, much of r²SCAN's and PBEsol's difference from HSE06 in a is this error in the core's treatment, so b and the atoms' spins compare the functionals more fairly. The field gradients weren't tested in that way. Quadrupole couplings of B, Zn, Ga, Ge and In may be somewhat off. Searching 61 defects again, with three times the random moves, found a lower state at 7 of their 183 stable charges (4%).", "definitions": "Couplings are for H = S·A·I, with the state's whole spin S, and include the sign of the isotope's magnetic moment. The isotropic part a is the contact term. The axial part b is half of the dipolar principal value of largest size, so an axial tensor has a + 2b along its axis and a − b across it. At g = 2, 28.0 MHz splits a line by 1 mT. Vzz is the electric field gradient's principal value of largest size, and η is |Vxx − Vyy|/|Vzz|. In the methods other than HSE06, b and Vzz are from the principal values whose axes lie nearest to HSE06's. An atom's spin is the net spin, in electrons, of all the space that is nearer to it than to any other atom, so a vacancy's is shared among its neighbours. The parts by angular momentum are those within its PAW sphere, which misses much of a diffuse orbital and can take in some of a neighbour's. Places are in Å from the defect's middle. They and the axes are in the Cartesian frame of the primitive cell below. A small v is a vacancy.", "notes": ["The quadrupole coupling of Al may be somewhat too small, through its PAW file.", "In the search for starts this host's cell held electrons even around isovalent Zr, so a weakly held electron may be partly the host's own."], "structure_in_HSE06": {"in_words": "One Al lies on a 7-fold site of Hf, with 5 O at 1.92 to 2.09 Å and 1 N at 1.97 Å. One N lies on a 3-fold site of O, with 1 Al at 1.97 Å, 2 Hf at 2.22 to 2.23 Å and 5 O at 2.63 to 2.88 Å. Those two atoms are 1.97 Å apart.", "atoms_as_element_x_y_z_spin": ["Al 0.51 -0.72 0.44 0.00", "N -0.51 0.72 -0.44 0.87", "O 0.86 0.23 2.07 0.01", "O 2.07 0.21 -0.40 0.02", "O 1.57 -2.07 1.49 0.00", "O -0.97 -1.71 1.37 0.00", "O 1.27 -2.05 -0.98 0.00", "Hf -2.28 1.87 0.26 -0.01", "Hf -0.03 1.86 -2.28 0.00", "O -1.26 3.23 -1.02 0.00", "O -3.16 0.22 -0.50 0.04", "O -1.43 -1.93 -1.18 0.02", "O -1.80 0.96 2.12 0.00", "O -1.77 0.91 -3.02 0.02", "O 1.35 2.88 -1.03 0.02"]}, "spin_on_all_atoms_by_element": {"HSE06": {"Al": 0.0, "Hf": -0.01, "N": 0.87, "O": 0.14}, "DD-PBE0": {"Al": 0.0, "Hf": -0.01, "N": 0.86, "O": 0.15}, "r²SCAN": {"Al": -0.01, "Hf": -0.01, "N": 0.85, "O": 0.16}, "PBEsol": {"Al": 0.0, "Hf": 0.0, "N": 0.8, "O": 0.21}}, "isotopes": {"¹⁴N": {"I": "1", "γ/2π_MHz/T": 3.078, "Q_barn": 0.02044, "natural_abundance_percent": 99.632, "tests_on_radicals": {"with s-like spin": {"all_electron_a_in_HSE06_MHz": 127, "VASP's_error_percent": {"HSE06": 2, "r²SCAN": 13, "PBEsol": 5}}, "with pure p spin": {"all_electron_a_in_HSE06_MHz": 26.2, "VASP's_error_percent": {"HSE06": 6, "r²SCAN": 67, "PBEsol": 22}}, "VASP's_error_in_b_in_HSE06_percent": 3}}, "²⁷Al": {"I": "5/2", "γ/2π_MHz/T": 11.103, "Q_barn": 0.1466, "natural_abundance_percent": 100.0, "tests_on_radicals": {"with s-like spin": {"all_electron_a_in_HSE06_MHz": 640, "VASP's_error_percent": {"HSE06": -1, "r²SCAN": -5, "PBEsol": 0}}, "with pure p spin": {"all_electron_a_in_HSE06_MHz": -118, "VASP's_error_percent": {"HSE06": 4, "r²SCAN": 11, "PBEsol": -4}}, "VASP's_error_in_b_in_HSE06_percent": 0}}, "¹⁷O": {"I": "5/2", "γ/2π_MHz/T": -5.774, "Q_barn": -0.0256, "natural_abundance_percent": 0.038, "tests_on_radicals": {"with s-like spin": {"all_electron_a_in_HSE06_MHz": -275, "VASP's_error_percent": {"HSE06": 3, "r²SCAN": 15, "PBEsol": 6}}, "with pure p spin": {"all_electron_a_in_HSE06_MHz": -58.8, "VASP's_error_percent": {"HSE06": 5, "r²SCAN": 69, "PBEsol": 19}}, "VASP's_error_in_b_in_HSE06_percent": 2}}, "¹⁷⁷Hf": {"I": "7/2", "γ/2π_MHz/T": 1.728, "Q_barn": 3.37, "natural_abundance_percent": 18.6, "tests_on_radicals": {"with pure d spin": "none", "with s-like spin": {"all_electron_a_in_HSE06_MHz": 511, "VASP's_error_percent": {"HSE06": 10, "r²SCAN": 10, "PBEsol": 12}}, "VASP's_error_in_b_in_HSE06_percent": -7}}}, "about_the_shells": "No symmetry was imposed on the runs. The approximate point group has those of the crystal's operations that keep the nearby atoms within 0.07 Å (0.2 Å in a flexible network, if its bonds match), and the main spins and their couplings within 15%, in HSE06 or on a mesh if one was run. Spins and tensors are averaged over it, since the supercell and its k-point often have less symmetry than the defect. Where they split like nuclei by more than that, the group found is too low. A shell is the nuclei of one element that lie about as far from the defect's middle and whose principal values match within about 5% of the largest, by symmetry or by chance. Its values are their mean, and its place, neighbours and axis are those of one of them. Only the defect's own atoms, those with the most spin and the most strongly coupled are given, and none that lies nearly as close to the defect's image in the next cell. The values are for one frozen structure, whose spin can be gathered on fewer atoms than ESR finds. A real centre that hops or tunnels between like distortions shows their average, and one on another of the host's sites may differ.", "approximate_point_group": "C1", "shells": [{"nucleus": "¹⁴N", "count": 1, "role": "the defect's own and the one with the most spin in HSE06", "place_Å": "-0.51 0.72 -0.44", "neighbours": "1 Al at 1.97 Å and 2 Hf at 2.22 to 2.23 Å", "spin_on_each_atom": {"HSE06": 0.867, "DD-PBE0": 0.861, "r²SCAN": 0.854, "PBEsol": 0.797}, "spin_in_its_sphere_in_HSE06": {"s": 0.019, "p": 0.535}, "isotropic_a_MHz": {"HSE06": 22.6, "DD-PBE0": 21.7, "r²SCAN": 47.9, "PBEsol": 18.4}, "core's_part_of_a_in_HSE06_MHz": -38.5, "axial_b_MHz": {"HSE06": 37.9, "DD-PBE0": 37.8, "r²SCAN": 38.1, "PBEsol": 34.8}, "principal_values_in_HSE06_MHz": [98.5, -15.6, -15.0], "axis_of_b_in_HSE06": "0.74 0.58 0.34", "quadrupole_coupling_eQVzz/h_MHz": {"HSE06": 5.73, "DD-PBE0": 5.73, "r²SCAN": 5.64, "PBEsol": 5.39}, "η_in_HSE06": 0.19}, {"nucleus": "²⁷Al", "count": 1, "role": "the defect's own", "place_Å": "0.51 -0.72 0.44", "from_the_nearest_atom_with_the_most_spin_Å": 1.97, "neighbours": "5 O at 1.92 to 2.09 Å and 1 N at 1.97 Å", "spin_on_each_atom": {"HSE06": -0.003, "DD-PBE0": -0.003, "r²SCAN": -0.005, "PBEsol": -0.003}, "spin_in_its_sphere_in_HSE06": {"s": -0.004, "p": -0.004, "d": 0.001}, "isotropic_a_MHz": {"HSE06": -37.1, "DD-PBE0": -36.6, "r²SCAN": -38.6, "PBEsol": -35.5}, "axial_b_MHz": {"HSE06": 0.86, "DD-PBE0": 0.86, "r²SCAN": 0.76, "PBEsol": 0.89}, "principal_values_in_HSE06_MHz": [-38.1, -37.9, -35.4], "axis_of_b_in_HSE06": "-0.14 0.98 -0.12", "quadrupole_coupling_eQVzz/h_MHz": {"HSE06": -6.81, "DD-PBE0": -6.8, "r²SCAN": -6.64, "PBEsol": -6.63}, "η_in_HSE06": 0.42}, {"nucleus": "¹⁷O", "count": 1, "place_Å": "-3.16 0.22 -0.50", "from_the_nearest_atom_with_the_most_spin_Å": 2.69, "neighbours": "3 Hf at 2.02 to 2.16 Å", "spin_on_each_atom": {"HSE06": 0.041, "DD-PBE0": 0.042, "r²SCAN": 0.045, "PBEsol": 0.056}, "spin_in_its_sphere_in_HSE06": {"s": 0.002, "p": 0.034}, "isotropic_a_MHz": {"HSE06": -14.7, "DD-PBE0": -14.4, "r²SCAN": -17.2, "PBEsol": -12.5}, "core's_part_of_a_in_HSE06_MHz": 5.58, "axial_b_MHz": {"HSE06": -6.96, "DD-PBE0": -7.15, "r²SCAN": -7.81, "PBEsol": -8.98}, "principal_values_in_HSE06_MHz": [-28.6, -7.81, -7.72], "axis_of_b_in_HSE06": "1.00 -0.09 -0.03", "quadrupole_coupling_eQVzz/h_MHz": {"HSE06": 1.68, "DD-PBE0": 1.63, "r²SCAN": 1.53, "PBEsol": 1.44}, "η_in_HSE06": 0.56}, {"nucleus": "¹⁷⁷Hf", "count": 2, "place_Å": "-2.28 1.87 0.26", "from_the_nearest_atom_with_the_most_spin_Å": 2.22, "neighbours": "6 O at 2.02 to 2.31 Å and 1 N at 2.22 Å", "spin_on_each_atom": {"HSE06": -0.005, "DD-PBE0": -0.004, "r²SCAN": -0.006, "PBEsol": -0.003}, "spin_in_its_sphere_in_HSE06": {"s": -0.001, "d": -0.007}, "isotropic_a_MHz": {"HSE06": -20.0, "DD-PBE0": -19.4, "r²SCAN": -21.9, "PBEsol": -16.3}, "axial_b_MHz": {"HSE06": 0.63, "DD-PBE0": 0.64, "r²SCAN": 0.6, "PBEsol": 0.64}, "principal_values_in_HSE06_MHz": [-21.3, -20.0, -18.8]}, {"nucleus": "¹⁷O", "count": 1, "place_Å": "2.07 0.21 -0.40", "from_the_nearest_atom_with_the_most_spin_Å": 2.63, "neighbours": "1 Al at 1.99 Å and 2 Hf at 2.01 to 2.12 Å", "spin_on_each_atom": {"HSE06": 0.021, "DD-PBE0": 0.022, "r²SCAN": 0.026, "PBEsol": 0.035}, "spin_in_its_sphere_in_HSE06": {"s": 0.001, "p": 0.018}, "isotropic_a_MHz": {"HSE06": -7.09, "DD-PBE0": -6.95, "r²SCAN": -8.42, "PBEsol": -6.21}, "core's_part_of_a_in_HSE06_MHz": 2.96, "axial_b_MHz": {"HSE06": -3.98, "DD-PBE0": -4.12, "r²SCAN": -4.7, "PBEsol": -5.76}, "principal_values_in_HSE06_MHz": [-15.1, -3.19, -3.04], "axis_of_b_in_HSE06": "0.90 -0.43 0.01", "quadrupole_coupling_eQVzz/h_MHz": {"HSE06": 1.71, "DD-PBE0": 1.65, "r²SCAN": 1.49, "PBEsol": 1.23}, "η_in_HSE06": 0.99}, {"nucleus": "¹⁷O", "count": 1, "place_Å": "-1.77 0.91 -3.02", "from_the_nearest_atom_with_the_most_spin_Å": 2.88, "neighbours": "3 Hf at 2.04 to 2.14 Å", "spin_on_each_atom": {"HSE06": 0.018, "DD-PBE0": 0.018, "r²SCAN": 0.019, "PBEsol": 0.023}, "spin_in_its_sphere_in_HSE06": {"s": 0.001, "p": 0.015}, "isotropic_a_MHz": {"HSE06": -7.78, "DD-PBE0": -7.65, "r²SCAN": -8.67, "PBEsol": -7.13}, "core's_part_of_a_in_HSE06_MHz": 2.41, "axial_b_MHz": {"HSE06": -3.23, "DD-PBE0": -3.3, "r²SCAN": -3.49, "PBEsol": -3.77}, "principal_values_in_HSE06_MHz": [-14.2, -4.58, -4.51], "axis_of_b_in_HSE06": "0.31 -0.06 0.95", "quadrupole_coupling_eQVzz/h_MHz": {"HSE06": 1.94, "DD-PBE0": 1.9, "r²SCAN": 1.8, "PBEsol": 1.7}, "η_in_HSE06": 0.76}, {"nucleus": "¹⁷O", "count": 1, "place_Å": "-1.43 -1.93 -1.18", "from_the_nearest_atom_with_the_most_spin_Å": 2.9, "neighbours": "3 Hf at 2.02 to 2.10 Å", "spin_on_each_atom": {"HSE06": 0.016, "DD-PBE0": 0.017, "r²SCAN": 0.017, "PBEsol": 0.02}, "spin_in_its_sphere_in_HSE06": {"s": 0.001, "p": 0.012}, "isotropic_a_MHz": {"HSE06": -7.25, "DD-PBE0": -7.09, "r²SCAN": -8.16, "PBEsol": -5.79}, "core's_part_of_a_in_HSE06_MHz": 1.95, "axial_b_MHz": {"HSE06": -2.72, "DD-PBE0": -2.78, "r²SCAN": -2.98, "PBEsol": -3.17}, "principal_values_in_HSE06_MHz": [-12.7, -4.56, -4.49], "axis_of_b_in_HSE06": "0.42 0.88 0.20", "quadrupole_coupling_eQVzz/h_MHz": {"HSE06": -0.96, "DD-PBE0": -0.97, "r²SCAN": -1.02, "PBEsol": -1.02}, "η_in_HSE06": 0.91}, {"nucleus": "¹⁷O", "count": 1, "place_Å": "1.35 2.88 -1.03", "from_the_nearest_atom_with_the_most_spin_Å": 2.91, "neighbours": "4 Hf at 2.12 to 2.27 Å", "spin_on_each_atom": {"HSE06": 0.019, "DD-PBE0": 0.019, "r²SCAN": 0.02, "PBEsol": 0.023}, "spin_in_its_sphere_in_HSE06": {"s": 0.001, "p": 0.014}, "isotropic_a_MHz": {"HSE06": -5.95, "DD-PBE0": -5.77, "r²SCAN": -6.9, "PBEsol": -4.61}, "core's_part_of_a_in_HSE06_MHz": 2.29, "axial_b_MHz": {"HSE06": -3.1, "DD-PBE0": -3.16, "r²SCAN": -3.49, "PBEsol": -3.62}, "principal_values_in_HSE06_MHz": [-12.1, -2.86, -2.83], "axis_of_b_in_HSE06": "0.59 0.70 -0.41", "quadrupole_coupling_eQVzz/h_MHz": {"HSE06": -1.1, "DD-PBE0": -1.1, "r²SCAN": -1.14, "PBEsol": -1.05}, "η_in_HSE06": 0.63}], "agreement_between_methods": {"about": "Each is against HSE06. The overlap is 1 − Σ|s − s′|/Σ(|s| + |s′|) over all atoms, and is 1 where their spins are the same. The counts and the mean are over the shells above that have a principal value of 5 MHz or more in HSE06, and the mean is of the changes' sizes, in the principal value whose axis lies nearest to that of HSE06's largest. DD-PBE0 has nearly HSE06's share of exact exchange in this host, so their agreement is little test.", "DD-PBE0": {"overlap_of_the_atoms'_spins": 0.99, "shells_with_the_same_sign_of_a": "8 of 8", "same_strongest_shell": true, "mean_change_in_the_largest_principal_value_percent": 1}, "r²SCAN": {"overlap_of_the_atoms'_spins": 0.98, "shells_with_the_same_sign_of_a": "8 of 8", "same_strongest_shell": true, "mean_change_in_the_largest_principal_value_percent": 13}, "PBEsol": {"overlap_of_the_atoms'_spins": 0.93, "shells_with_the_same_sign_of_a": "8 of 8", "same_strongest_shell": true, "mean_change_in_the_largest_principal_value_percent": 8}}, "host_crystal": {"space_group": "Pca2_1", "primitive_cell_Å": ["0.0000 5.0301 0.0000", "0.0000 0.0000 5.0588", "5.2461 0.0000 0.0000"], "supercell_matrix": [[-2, 1, -1], [1, -2, -1], [-1, -2, 1]], "nearest_image_Å": 12.4}, "run_times": ["a rough start in PBEsol or PBEsol+U, an HSE06 relaxation, and the couplings in HSE06 and then in the three other methods, in VASP (144 atoms): 7,671 s on 16 vCPUs (AMD EPYC)."]}